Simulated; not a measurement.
{"material": "amorphous Si₅₁B₃₆Al₁₃ oxide", "nominal_atomic_percent": {"Al": 4.72, "B": 13.07, "O": 63.7, "Si": 18.51}, "how_its_cells_were_made": "The learned potential PET-MAD-S 1.6 cooled 6 melts of about 101 atoms (starting temperature 3800 to 4500 K) at 100 to 120 K/ps, with its pressure corrected to DFT's, to 45% of their starting temperature, and then to 300 K in a few ps. VASP, in r²SCAN+rVV10 without spin, then relaxed each glass's atoms and volume at 0 K. Springs kept the hot anions from pairing. So fast a quench leaves more disorder than a real glass has, and the composition may really crystallise or unmix.", "cells": 6, "density": {"method": "The volume that VASP's r²SCAN+rVV10 gave after the learned potential's quench.", "known_error": "It was 4% from the measured density (root mean square) in 45 oxide glasses and dense films.", "caution": "Some of these results are doubtful; see the notes after them.", "g_per_cm3": 2.21, "notes_on_the_results": {"caution": ["In cell 1, 9.2% of the volume lies over 2.2 Å from any atom, where another cell of this glass has 3%. Such holes can put the density, the conductivity and the dielectric constants far under a dense film's."]}}, "thermal_conductivity": {"method": "Calculated by the harmonic theory of Allen and Feldman, in r²SCAN+rVV10 without spin, by our plane-wave PAW DFT code. That relaxed each cell's atoms again at its volume, to 0.003 eV/Å, and found its force constants by perturbation theory, at 500 eV and Γ. They were interpolated to 4×4×4 wavevectors, with the long-ranged forces of the Born charges. A mode's diffusivity sums its couplings to the others by the heat flux, and we gave that sum's delta function a Gaussian's standard deviation of 1.6 to 1.7 meV, which is four spacings of the lower half of the modes. The modes have Bose–Einstein statistics, and the structure is frozen at every temperature. Anharmonicity, the long free paths of sound waves, any electrons' heat and a film's interfaces are left out.", "known_error": "It usually reads low, and it failed its check on films. For about 55 bulk oxide glasses at room temperature, it gave a median 0.8 of the measured value, and 0.65 to 1.1 for eight in ten. About a quarter of those were measured as diffusivities, which we multiplied by our own heat capacities. For 19 oxide and nitride films the median was 0.8 too, but that range was 0.5 to 1.6, and it predicted the changes between one laboratory's films no better than assuming none. In–Zn and In–Ga–Zn oxides read 0.45 to 0.75, and no oxide of Hf or Zr could be checked. Other temperatures are nearly unchecked, and the cold values can be much lower still, as Si₃N₄'s was at 100 K.", "numerical_tests": "In tests on three to fourteen oxide cells each, other k-points, a higher cutoff or HSE06 moved the value at 300 K by under 2%. Twice the atoms moved Al₂O₃'s by 2%, and SiO₂'s by −1 ± 8%. VASP's force constants, with our own sum, agreed within 3% in two cells.", "cautions": ["Some of these results are doubtful; see the notes after them."], "at_300_k_w_per_m_k": 0.827, "its_standard_error_over_the_cells": 0.03, "by_cell_at_300_k_w_per_m_k": {"1": 0.702, "2": 0.777, "3": 0.911, "4": 0.858, "5": 0.844, "6": 0.872}, "thermal_diffusivity_at_300_k_mm2_per_s": 0.478, "by_temperature_w_per_m_k": {"100 K": 0.409, "150 K": 0.566, "200 K": 0.679, "250 K": 0.763, "300 K": 0.827, "400 K": 0.917, "500 K": 0.976, "600 K": 1.02}, "notes_on_the_results": {"cautions": ["In cell 3, some interpolated modes away from Γ are imaginary, and are left out."]}}, "minimum_thermal_conductivity": {"method": "Cahill and Pohl's formula, for comparison, with the speeds of sound from Voigt's averages of VASP's r²SCAN+rVV10 elastic constants. For those a learned potential proposed how the ions follow a strain.", "known_error": "For about 75 oxides and nitrides, the value at 300 K was a median 1.0 times the measured one, and 0.7 to 1.6 for eight in ten. Such cells' Young's moduli average about a fifth under the measured ones, so the speeds are probably a tenth low.", "longitudinal_and_transverse_speeds_km_per_s": [5.5, 3.26], "at_300_k_w_per_m_k": 1.0, "at_high_temperature_w_per_m_k": 1.2}, "thermodynamics": {"method": "Our harmonic sums over the same r²SCAN+rVV10 modes of our DFT code, at constant volume.", "known_error": "They weren't checked against measurements. They leave out anharmonicity, expansion, the glass transition and the configurational entropy.", "heat_capacity_j_per_g_k": {"100 K": 0.284, "150 K": 0.438, "200 K": 0.571, "250 K": 0.686, "300 K": 0.784, "400 K": 0.937, "500 K": 1.05, "600 K": 1.12}, "vibrational_entropy_at_300_k_j_per_k_and_mole_of_atoms": 13.7, "zero_point_energy_mev_per_atom": 112.0}, "vibrations": {"method": "Our sums over the same harmonic r²SCAN+rVV10 modes and Allen–Feldman diffusivities of our DFT code, with the cells pooled. A participation ratio is 1 where all atoms share a mode's energy equally.", "known_error": "They weren't checked against measurements. In four cells of various glasses, VASP's wavenumbers agreed within about 5 cm⁻¹ (root mean square). So small a cell describes the lowest band poorly, and overstates a localised mode's participation ratio.", "columns": ["per cent of the modes", "their mean diffusivity in mm²/s", "per cent of the conductivity at 300 K", "their mean participation ratio at Γ", "per cent of the infrared intensity at Γ, by the Born charges of every cell"], "by_wavenumber_per_cm": {"0 to 100": [6.4, 0.823, 19.1, 0.44, 0.1], "100 to 200": [11.3, 0.657, 26.2, 0.44, 0.3], "200 to 300": [10.8, 0.555, 19.6, 0.43, 1.0], "300 to 400": [11.3, 0.436, 14.4, 0.45, 3.3], "400 to 500": [9.7, 0.331, 8.2, 0.42, 6.2], "500 to 600": [6.4, 0.263, 3.6, 0.37, 3.9], "600 to 700": [7.8, 0.269, 3.6, 0.27, 4.7], "700 to 800": [6.6, 0.291, 2.7, 0.31, 4.8], "800 to 900": [4.9, 0.153, 0.8, 0.2, 5.6], "900 to 1000": [3.7, 0.101, 0.3, 0.15, 5.5], "1000 to 1100": [6.0, 0.138, 0.5, 0.14, 19.1], "1100 to 1200": [6.0, 0.213, 0.6, 0.15, 15.2], "1200 to 1300": [2.6, 0.148, 0.1, 0.1, 7.0], "1300 to 1400": [3.0, 0.214, 0.2, 0.1, 11.8], "1400 to 1500": [2.4, 0.232, 0.1, 0.07, 8.0], "1500 to 1600": [1.0, 0.133, 0.0, 0.05, 3.3], "1600 to 1700": [0.1, 0.067, 0.0, 0.03, 0.3]}}, "dielectric_response": {"method": "Perturbation theory in r²SCAN+rVV10 by our DFT code, on a shifted 2×2×2 mesh, with the ions' part from the harmonic modes at Γ. One soft mode can dominate that part in a cell, so these are medians over every cell.", "known_error": "These weren't themselves checked against measurements. In 356 oxide cells both constants were a median 2% above those of a method in VASP, whose static constant erred by about 25% against measured oxides. That one was 1.6 to 1.8 times too high for five of nine films with much La or Zr, and only 0.4 to 0.6 of the four highest measured constants, those of Nb₂O₅, SrTa₂O₆, LaLuO₃ and a bismuth borate.", "electronic_dielectric_constant": 2.23, "static_dielectric_constant": 4.35, "mean_born_charges_e": {"Al": 2.74, "B": 2.23, "O": -1.6, "Si": 3.25}}, "run_times": ["r²SCAN+rVV10 relaxation, perturbation theory with a field and Allen–Feldman sums in our DFT code, 6 runs (99 to 102 atoms): 379 to 429 s each on 16 vCPUs (AMD EPYC)."]}